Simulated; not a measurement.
{"formula": "PbO", "space_group": "Pbcm", "property": "point defect", "of": {"defect": "Li on Pb's site"}, "method": {"name": "r²SCAN+rVV10 supercell at one k-point, searched from several starting structures in PBEsol, corrected for its size, and set against HSE06's band edges", "program": "VASP 6.6.1, with our DFT code for the band edges and the permittivity, and pydefect 0.10.1 for the correction", "known_error": "Twenty-four acceptors' levels were 0.26 eV from measured ones on average, and mostly too deep, and localised holes were up to 0.8 eV too deep; formation energies were 0.5 eV off for Schottky and Frenkel pairs, nearly all in halides, and a like calculation of neutral oxygen vacancies was 0.8 eV off."}, "notes": ["Charges from +3 to −1 were calculated, in a supercell of 64 atoms whose images lie 11.1 Å apart. There, at one mean-value k-point, away from Γ, VASP relaxed 15 defect structures with PBEsol, and then, with r²SCAN+rVV10, the best at each charge that the defect held. A relaxation stops, often at its first step in the second functional, once it is predicted to gain under 4 meV more in the first or 8 meV in the second, and that gain is counted. One that runs out of steps may have up to 50 meV left. The size correction (after Kumagai and Oba) uses a static permittivity of 9 to over 200 by axis.", "Places off the site weren't searched at a charge of −1, and so small an ion may lie lower at one. Only the nearest neighbours are listed, so longer bonds may be left out. In such a compound of Pb, HSE06's gap may be too wide as well as too narrow, and the levels' depths err with it. The edges' error also passes into the formation energies of charged states, and of those with a shallow or localised carrier.", "The remaining notes are on the crystal's structure and ground state.", "The gap in r²SCAN+rVV10 is typically 20 to 30% too narrow, by our tests.", "With spin–orbit coupling a gap in r²SCAN+rVV10 is usually too narrow, so it needn't be nearer the real one than the gap without."], "caution": "Some of these results are doubtful; see the notes after them.", "values": {"host_band_gap_eV": 2.96, "stable_charges": [0, -1], "further_charges_may_be_stable": true, "transition_levels": [{"charges": "0/-1", "above_valence_band_eV": 0.51, "below_conduction_band_eV": 2.44, "kind": "hole localised at the defect"}], "formation_energy_with_fermi_level_at_valence_band_top_eV": {"+1": 1.74, "0": 1.58, "-1": 2.09}, "formation_energy_with_fermi_level_in_mid_gap_eV": 0.62, "growth_for_these_energies": {"favours_the_defect": "most", "chemical_potentials_from_elements_at_0_K_eV": {"Li": -2.52, "Pb": -1.43}, "in_equilibrium_with": ["O₂ gas at 1000 K and 1 bar", "solid Li₄PbO₄ from the Materials Project"]}, "unpaired_electrons": {"0": 1, "-1": 0}}, "structure": {"cell": {"a": 5.93, "b": 5.509, "c": 4.706}, "sites": [["Pb", "4d", 0.2298, 0.0109, 0.25], ["O", "4d", 0.1329, 0.407, 0.25]], "relaxed_in": "r²SCAN+rVV10", "starting_structure": "a measured one from the Crystallography Open Database"}, "ground_state": {"method": "r²SCAN+rVV10", "program": "our DFT code", "energy_above_hull_meV_per_atom": 0, "magnetic_order": "none"}, "notes_on_the_results": {"notes": ["Aligned by the mean electrostatic potential, HSE06's valence-band top lies 0.39 eV below r²SCAN+rVV10's, and its conduction-band bottom 0.15 eV above r²SCAN+rVV10's, whose gap is 2.42 eV with the supercell's settings. These values leave out spin–orbit coupling, which narrows the ground state's gap by 0.12 eV. Unless it is said below, a deep level stays put while those edges move, so its depth changes by that edge's shift.", "At the level (0/−1) the hole is localised on and around one Pb (one with 4 O neighbours). Its energy is taken from the orbital that it empties, in the distorted cell with that orbital filled, since r²SCAN would spread it out, and moves with the valence-band top from r²SCAN to HSE06. In our tests holes that spread this far over their neighbours came out 0.2 to 0.3 eV too deep in a cell of the usual size. It isn't known whether the defect can turn positive, since no starting structure put a second hole into the first one's distortion.", "At a charge of −1, it has 4 O at 1.91 to 2.29 Å, where Pb had 4 O at 2.23 to 2.46 Å, and lies 0.7 Å off the site. At a charge of 0 the defect has the localised hole. 26% of its orbital is on one Pb, with 53% in all on four O nearby. The Pb's 4 bonds to O, of 2.24 to 2.56 Å, shorten by between 0.08 and 0.21 Å. The Pb moves 0.19 Å relative to those neighbours.", "At a charge of +1 it or the atoms near it can rearrange, but the best such structure that was found misses being stable by 0.16 eV where it comes nearest: it has 4 O at 1.86 to 2.38 Å, where Pb had 4 O at 2.23 to 2.46 Å, and lies 0.3 Å off the site, and one O atom has moved 1.2 Å off its site.", "The following capture's numbers are only for information, and aren't settled, since the carrier is loosely trapped, and in GaN such a one's emission came out 0.8 eV too low. At a charge of 0 the defect can capture an electron from the conduction-band bottom, which frees 2.44 eV. The atoms then move, by 4.0 amu^½ Å in mass-weighted distance, and give 0.66 eV to phonons, so the emission peaks at 1.79 eV. Of that relaxation, 0.22 eV is the correction for the cell's size, mostly for the ions' polarisation beyond it. The motion and its forces are only those within the cell. By the forces that set off that motion, the phonons' mean energy is 45 meV, and so the Huang–Rhys factor is 14. That makes the band 0.41 eV wide at half its height in the cold, and 0.48 eV at 300 K. The two states' parabolas cross 1.2 eV up, which is the classical barrier to capture without light. Any error in HSE06's gap passes into these energies.", "These further numbers aren't settled. A state at a charge of +2 isn't counted, since this method can't put a further, loosely held hole on the same footing as the trapped first one. If it is counted, then by r²SCAN+rVV10's own states, at +3, +2, +1, 0 and −1, without the trapped one, (+2/−1) lies 0.24 eV above the valence-band top.", "By this method a hole also traps itself in the perfect crystal, by perhaps 0.28 eV, so no more than the rest of its depth binds it to the defect.", "O₂ is taken as no richer than at 1000 K and 1 bar, and all else is at 0 K. With the Fermi level less than 0.86 eV below the conduction-band bottom its energy is below zero, so it would form until it had pushed the Fermi level back."]}, "run_times": {"this_property": ["Our DFT code, r²SCAN single point, 2 runs (8 atoms): 4 s (240 k-points) and 5 s (72 k-points) on 4 vCPUs (AMD EPYC 9R45).", "Our DFT code, r²SCAN single point with band energies, 5 runs (8 atoms): from 4 s (72 k-points, bands at 15 k-points) to 12 s (72 k-points, bands at 49 k-points) on 4 vCPUs, summing to 36 s.", "Our DFT code, HSE06 single point with band energies (8 atoms, 64 k-points, bands at 5 k-points): 53 s on 16 vCPUs (AMD EPYC).", "Our DFT code, r²SCAN DFPT Γ-point phonons, permittivity and Born charges with their ground state (8 atoms, 96 k-points, further k-points of its own for the field's response): 20 s on 16 vCPUs (AMD EPYC).", "Our DFT code, r²SCAN DFPT Γ-point phonons with their ground state (8 atoms, 384 k-points): 33 s on 16 vCPUs (AMD EPYC).", "pydefect, finite-size charge corrections, 20 runs: 2 to 4 s each on 4 vCPUs (AMD EPYC), summing to 64 s.", "Its runs, timed or not, include those on the perfect crystal, and any on an element, but not those behind its hull of competing phases."]}}